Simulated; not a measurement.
{"formula": "Hg3In2Se5S", "space_group": "R3", "property": "relaxed structure and formation energy", "method": {"name": "r²SCAN+rVV10", "program": "dft"}, "notes": ["A learned potential took the relaxation's first steps, and DFT finished it. No distortion of lower symmetry was looked for, except any that an order of spins or orbitals brings, so the crystal may be unstable against one.", "The values with spin–orbit coupling rest on a further run, with no atom moved. All the others leave it out.", "The hull is built from a list of measured and predicted phases of these elements, in the same method. Most of those were relaxed by a learned potential and then loosely by DFT, which in a few left the potential's cell as it was.", "A label such as In1 counts that element's sites, in the structure's order.", "Our list of phases has no other structure of this formula, so none was compared.", "Without spin–orbit coupling, a narrow gap in r²SCAN+rVV10 of a compound of Sb, Te, Hg or Tl can be too wide as well as too narrow."], "caution": "Some of these results are doubtful; see the notes after them.", "values": {"formation_energy_eV_per_atom": -0.437, "energy_above_hull_meV_per_atom": 34, "cohesive_energy_eV_per_atom": 2.63, "band_gap_eV": 0.55, "gap_is_direct": true, "least_direct_gap_eV": 0.55, "density_g_per_cm3": 6.77, "volume_Å3_per_atom": 28.04, "magnetic_order": "none", "formation_energy_with_spin_orbit_eV_per_atom": -0.444, "band_gap_with_spin_orbit_eV": 0.47, "least_direct_gap_with_spin_orbit_eV": 0.47, "dimensions_of_bonding": 3, "is_polar": true, "nearest_neighbours_Å": {"In–S": 2.49, "Hg–Se": 2.57, "In–Se": 2.59}, "neighbours": {"Hg": "3 Se (1 at 2.57, 1 at 2.64 and 1 at 2.71 Å) and 1 S at 2.65 Å [HgSe₃S tetrahedron, angles 102 to 129°]", "In1": "1 S at 2.49 Å and 3 Se at 2.62 Å [InSSe₃ tetrahedron]", "In2": "4 Se (1 at 2.59 and 3 at 2.62 Å) [InSe₄ tetrahedron]", "Se1": "3 Hg at 2.57 Å", "Se2": "1 In at 2.59 Å and 3 Hg at 2.71 Å", "Se3": "2 In at 2.62 Å and 1 Hg at 2.64 Å", "S": "1 In at 2.49 Å and 3 Hg at 2.65 Å"}, "shortest_distances_of_other_pairs_Å": {"Hg–Hg": 3.79}, "lowest_mixture_of_other_formulas": [{"formula": "HgIn2Se4", "space_group": "I-4", "share_of_atoms": 0.477, "formation_energy_eV_per_atom": -0.576, "structure_is_from": "the Materials Project"}, {"formula": "HgSe", "space_group": "P3_221", "share_of_atoms": 0.364, "formation_energy_eV_per_atom": -0.254, "structure_is_from": "the Materials Project"}, {"formula": "HgIn2S4", "space_group": "Fd-3m", "share_of_atoms": 0.159, "formation_energy_eV_per_atom": -0.653, "structure_is_from": "the Materials Project"}], "energy_above_that_mixture_meV_per_atom": 34}, "structure": {"cell": {"a": 7.231, "c": 20.436}, "sites": [["Hg", "9b", 0.0098, 0.3073, 0], ["In", "3a", 0, 0, 0.5008], ["In", "3a", 0, 0, 0.8341], ["Se", "3a", 0, 0, 0.0664], ["Se", "3a", 0, 0, 0.7076], ["Se", "9b", -0.0007, 0.3083, 0.2053], ["S", "3a", 0, 0, 0.3788]], "relaxed_in": "r²SCAN+rVV10", "before_relaxation": {"source": "a calculated one, made by putting other elements into a structure from the Materials Project or the Crystallography Open Database and relaxing it with the learned potential PET-OMat", "space_group": "R3", "cell": {"a": 7.435, "c": 20.723}, "sites": [["Hg", "9b", 0.0073, 0.3099, 0], ["In", "3a", 0, 0, 0.4982], ["In", "3a", 0, 0, 0.8338], ["Se", "3a", 0, 0, 0.0623], ["Se", "3a", 0, 0, 0.7068], ["Se", "9b", 0.0002, 0.3175, 0.2037], ["S", "3a", 0, 0, 0.3761]]}}, "notes_on_the_results": {"notes": ["With a gap as narrow as this crystal's, r²SCAN+rVV10 can put the wrong valley lowest, as it does in Ge.", "Through its 3 Se and 1 S, Hg shares corners with 6 Hg (Hg–Se/S–Hg 95 to 111°) and 4 In. Through its 3 Se and 1 S, In1 shares corners with 6 Hg and 3 In (In–Se–In 106°). Through its 4 Se, In2 shares corners with 6 Hg and 3 In (In–Se–In 106°).", "The formation energy is relative to solid Hg, fcc In, trigonal Se and orthorhombic S₈.", "The HgSe in the mixture lies 24 meV per atom below its usual form, which is in space group F-43m (COD 9000047).", "No moments survive from a start with parallel spins.", "The band gap is direct, at Γ."], "on_the_method": {"known_error": "On compounds with a large volume per atom in our tests, it missed measured formation enthalpies by 0.06 eV per atom and volumes by 1.7% on average. Its competing phases and elements may have used any of our builds. Put on one zero, their energies agreed within 0.13 meV per atom in nine of ten, but about one magnetic run in fifty ended in another state."}}, "run_times": {"relaxation_and_ground_state": ["The learned potential PET-MAD, first guess at the structure, which DFT may not use (11 atoms): 13 s on 4 vCPUs (Intel Xeon).", "r²SCAN+rVV10 single point, 4 runs (11 atoms): from 16 s (50 k-points) to 31 s (50 k-points, spin-polarised) on 4 vCPUs (Intel Xeon), summing to 99 s.", "r²SCAN+rVV10 relaxation (11 atoms, 4×4×4 k-mesh, 7 steps): 22 s on 16 vCPUs (Intel Xeon).", "r²SCAN+rVV10 single point with band energies (11 atoms, 98 k-points, bands at 88 k-points): 25 s on 16 vCPUs (AMD EPYC).", "r²SCAN+rVV10 single point with band energies (11 atoms, 98 k-points, bands at 7 k-points): 27 s on 4 vCPUs (Intel Xeon).", "r²SCAN+rVV10+SOC single point with band energies (11 atoms, 50 k-points, bands at 7 k-points): 40 s on 16 vCPUs (Intel Xeon).", "Together these used 32 vCPU-minutes."]}}